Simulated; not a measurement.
{"formula": "K3Tl3NiBr8", "space_group": "R-3m", "property": "band gap", "method": {"name": "HSE06, without phonons or spin–orbit coupling, but for the values that name the coupling", "program": "dft", "known_error": "In our tests on 44 magnetic insulators of 3d metals, HSE06 missed the measured gap, mostly an edge of absorption, by 0.7 eV on average, and was usually too wide."}, "notes": ["Whether the gap is direct is judged in the zone of the magnetic cell, which is twice as large as the crystal's primitive cell and folds its bands.", "Excitations within a partly filled d shell can absorb light far below this gap.", "That is with the moments along c, and is only an estimate, since a magnet's band edges may be other states in the two methods.", "The remaining notes are on the crystal's structure and ground state.", "r²SCAN+U+rVV10 can choose the wrong magnetic order, or give one to a crystal that really has none."], "caution": "The crystal's structure or ground state is in some doubt; see the notes after the results.", "values": {"band_gap_eV": 3.12, "gap_type": "indirect", "least_direct_gap_eV": 3.21, "band_gap_with_spin_orbit_eV": 3.06, "sizes_of_the_largest_moments_within_atomic_spheres_μB": {"Ni": 1.69}}, "structure": {"cell": {"a": 9.089, "c": 22.697}, "sites": [["K", "9d", 0.5, 0, 0.5], ["Tl", "9e", 0.5, 0, 0], ["Ni", "3b", 0, 0, 0.5], ["Br", "6c", 0, 0, 0.2472], ["Br", "18h", 0.1361, 0.8639, 0.5666]], "relaxed_in": "r²SCAN+U+rVV10 (U = 2.4 eV on Ni)", "starting_structure": "a calculated one from the Alexandria database"}, "ground_state": {"method": "r²SCAN+U+rVV10", "program": "dft", "energy_above_hull_meV_per_atom": 57, "band_gap_eV": 2.33, "band_gap_with_spin_orbit_eV": 2.27, "magnetic_order": "antiferromagnetic", "kind_of_order_is_decided_in_this_method": false}, "notes_on_the_results": {"notes": ["The gap with spin–orbit coupling is HSE06's, less the 0.06 eV that the coupling takes from the gap in r²SCAN+U+rVV10 on this structure.", "The remaining notes are on the crystal's structure and ground state.", "The magnetic order is undecided, since the lowest states are too close to rank with confidence. The spins lie 9.1 Å or more apart and hardly couple, so they would be paramagnetic at all but the lowest temperatures.", "The gap depends on the order: in r²SCAN+U+rVV10 and on the same k-points, another state, with a net moment of 2.0 μB per formula unit, has a gap that is 0.06 eV narrower."]}, "run_times": {"this_property": ["HSE06 single point with band energies (30 atoms, 4 k-points, bands at 4 k-points, spin-polarised): 77 s on 32 vCPUs (Intel Xeon)."]}}